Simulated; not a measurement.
{"formula": "AgIn2GaSn", "space_group": "P4/nmm", "property": "electric field gradients and quadrupole couplings", "method": {"name": "r²SCAN", "program": "dft", "known_error": "In our tests on 74 crystals, 83 quadrupole couplings of various elements lay typically 10% from the measured ones, and within 25% four times in five, though small ones can be far off."}, "notes": ["The gradients are for atoms at rest. Vzz is the tensor's principal value of largest size. A coupling is the size of eQVzz/h, for the isotope's tabulated quadrupole moment Q (Stone, IAEA, INDC(NDS)-0833, 2021). A site's number counts its element's sites in the structure's order.", "Spin–orbit coupling is left out, which can move the gradients at and beside In and Sn. In our tests it moved some heavy elements' by next to nothing, and Bi's in Bi₂Se₃ by over half.", "The remaining notes are on the crystal's structure and ground state.", "r²SCAN puts grey tin, the reference for Sn, about 0.1 eV per atom too far below white tin, the metal (against the real difference in Mehl et al., arXiv:2010.07168). So a metal's formation energy can be about 0.1 eV too high for each Sn atom, as our fit to measured intermetallics also finds, with a wide scatter. That changes its energy above the hull only where elemental Sn is a competing phase."], "caution": "Some of these results are doubtful; see the notes after them.", "structure": {"origin_choice": 2, "cell": {"a": 3.934, "c": 14.995}, "sites": [["Ag", "2c", 0.25, 0.25, 0.4449], ["In", "2c", 0.25, 0.25, 0.2508], ["In", "2c", 0.25, 0.25, 0.6312], ["Ga", "2a", 0.75, 0.25, 0], ["Sn", "2c", 0.25, 0.25, 0.8459]], "relaxed_in": "r²SCAN", "starting_structure": "a calculated one from the Alexandria database"}, "values": {"sites": {"Ag": {"Vzz_1e21_V_per_m2": -3.33, "asymmetry": 0.0}, "In1": {"Vzz_1e21_V_per_m2": -5.52, "asymmetry": 0.0, "isotope": "115In", "quadrupole_coupling_size_MHz": 103, "highest_NQR_line_MHz": 17.2}, "In2": {"Vzz_1e21_V_per_m2": -5.63, "asymmetry": 0.0, "isotope": "115In", "quadrupole_coupling_size_MHz": 105, "highest_NQR_line_MHz": 17.5}, "Ga": {"Vzz_1e21_V_per_m2": 3.74, "asymmetry": 0.0, "Vzz_axis": "along c", "isotope": "69Ga", "quadrupole_coupling_size_MHz": 15.5, "highest_NQR_line_MHz": 7.74}, "Sn": {"Vzz_1e21_V_per_m2": 2.04, "asymmetry": 0.0}}}, "ground_state": {"method": "r²SCAN", "program": "dft", "energy_above_hull_meV_per_atom": 137, "magnetic_order": "none"}, "notes_on_the_results": {"notes": ["By Löwdin's projections, Ga's p orbital along the axis of Vzz holds 0.58 electrons, and the two across it 0.63 each on average. These counts move charge from anions to cations, so they compare only between sites with like neighbours, and to about 0.03 electron. In our tests an imbalance of under 0.2 electron followed the gradient poorly.", "At Ag, In1, In2 and Sn, a coarser mesh of k-points may change the gradient by up to a quarter, or by 0.04 × 10²¹ V/m² where it is small."]}, "run_times": {"this_property": ["r²SCAN single point with electric field gradients (10 atoms, 1,734 k-points): 10 s on 16 vCPUs (AMD EPYC).", "r²SCAN single point with electric field gradients (10 atoms, 768 k-points): 47 s on 4 vCPUs (Intel Xeon).", "r²SCAN single point (10 atoms, 392 k-points): 57 s on 4 vCPUs (Intel Xeon).", "Together these used 9.6 vCPU-minutes."]}}